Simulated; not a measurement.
{"formula": "RbLiTl2Te2", "space_group": "Pmc2_1", "property": "orbital make-up of the electronic states", "method": {"name": "r²SCAN+rVV10, with Löwdin's projections of the states", "program": "our DFT code", "known_error": "In our tests on 61 crystals, our DFT code and VASP agreed within 0.05 eV on a centre and 1 point on a share nine times in ten, but another choice of orbitals often changes a share by 10 to 60% of itself, and typically moves a centre by 0.1 eV, or by 0.3 for an early metal's d and 0.7 for a metal's p."}, "notes": ["Our DFT code projects the states on free atoms' orbitals, made orthogonal by Löwdin's method, and our own script averages over energy, so counts and shares are approximate.", "A shell's centre is the mean energy of the middle 80% of its filled states, over all its element's atoms, and its marks are the means around their 10% and 90% points. Its count includes its share of the bonds, so a formally empty shell has one too.", "Energies are from the valence-band top, and states are counted down to −17 eV. A shell may have gaps between its marks, so its centre is a mean and needn't be a level. Weight in a distant band can pull a mark far out, and the centre too.", "The shares of the highest filled and the lowest empty state are means over any states that are degenerate with them. Those within 0.3 eV can differ, since a flatter band nearby can outweigh that state.", "The rest of the states lies in shells that aren't named, such as most elements' outer s, or in no orbital, as between the atoms. Most metals' empty p shells aren't projected on, so their neighbours' counts and shares take in part of that weight.", "These states are calculated without spin–orbit coupling, which would split Rb 4p, Te 5p and Tl 6p.", "The remaining notes are on the crystal's structure and ground state.", "The gap in r²SCAN+rVV10 is typically 20 to 30% too narrow, by our tests.", "With spin–orbit coupling a gap in r²SCAN+rVV10 is usually too narrow, so it needn't be nearer the real one than the gap without."], "values": {"filled_shells": {"Rb 4p": {"electrons_per_atom": 6.0, "centre_eV": -11.05, "lower_mark_eV": -11.3, "upper_mark_eV": -10.7}, "Tl 6s": {"electrons_per_atom": 1.8, "centre_eV": -4.8, "lower_mark_eV": -6.4, "upper_mark_eV": -0.8}, "Tl 6p": {"electrons_per_atom": 1.2, "centre_eV": null, "lower_mark_eV": null, "upper_mark_eV": -0.7}, "Te 5s": {"electrons_per_atom": 1.8, "centre_eV": -9.91, "lower_mark_eV": -11.1, "upper_mark_eV": -8.3}, "Te 5p": {"electrons_per_atom": 4.8, "centre_eV": -1.25, "lower_mark_eV": -3.1, "upper_mark_eV": -0.3}}, "shares_within_0.3_eV_of_the_valence_band_top_percent": {"Te 5p": 80, "Tl 6s": 11, "Tl 6p": 5, "the rest": 4}, "shares_within_0.3_eV_of_the_conduction_band_bottom_percent": {"Tl 6p": 62, "Te 5p": 18, "Te 5s": 5, "Tl 6s": 4, "the rest": 11}, "shares_of_the_highest_filled_state_percent": {"Te 5p": 84, "Tl 6s": 11, "Tl 6p": 3, "the rest": 2}, "shares_of_the_lowest_empty_state_percent": {"Tl 6p": 67, "Te 5p": 13, "Te 5s": 9, "Tl 6s": 4, "the rest": 8}}, "structure": {"cell": {"a": 4.798, "b": 11.075, "c": 7.831}, "sites": [["Rb", "2a", 0, 0.0173, 0], ["Li", "2b", 0.5, 0.2472, 0.4052], ["Tl", "2a", 0, 0.368, 0.6625], ["Tl", "2b", 0.5, 0.401, 0.0108], ["Te", "2a", 0, 0.2852, 0.2547], ["Te", "2b", 0.5, 0.1762, 0.7375]], "relaxed_in": "r²SCAN+rVV10", "starting_structure": "a calculated one from the Alexandria database"}, "ground_state": {"method": "r²SCAN+rVV10", "program": "our DFT code", "energy_above_hull_meV_per_atom": 57, "magnetic_order": "none"}, "notes_on_the_results": {"notes": ["Part of Tl 6p lies far down, among the s bands, which pull its lower mark down to −9.5 eV, and can pull its centre too, which comes out at −2.92 eV, so neither is given as a value.", "The highest energy at which Rb 4p holds most of the states is −10.82 eV, and the next band begins 0.35 eV above that."]}, "run_times": {"this_property": ["Our DFT code, r²SCAN+rVV10 single point with density of states (12 atoms, 72 k-points, 420-point k-mesh for the density of states): 63 s on 16 vCPUs (Intel Xeon)."]}}